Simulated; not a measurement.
{"formula": "La6Ni2Ir", "space_group": "P2_1/c", "property": "relaxed structure and formation energy", "method": {"name": "r²SCAN", "program": "dft", "known_error": "On alloys and other crystals with few anions or none in our tests, it missed measured formation enthalpies by 0.05 eV per atom and volumes by 1.5% on average. Its competing phases and elements may have used any of our builds. Put on one zero, their energies agreed within 0.13 meV per atom in nine of ten, but about one magnetic run in fifty ended in another state."}, "notes": ["A learned potential took the relaxation's first steps, and DFT finished it. No distortion of lower symmetry was looked for, except any that an order of spins or orbitals brings, so the crystal may be unstable against one.", "The values with spin–orbit coupling rest on a further run, with no atom moved. All the others leave it out.", "The hull is built from a list of measured and predicted phases of these elements, in the same method. Most of those were relaxed by a learned potential and then loosely by DFT, which in a few left the potential's cell as it was.", "In our tests the cohesive energies of 22 transition metals missed by 0.4 eV per atom on average, and a compound carries its elements' errors in proportion.", "The states at the Fermi level are averaged over about 0.1 eV.", "A label such as La1 counts that element's sites, in the structure's order.", "The formation energy is relative to double hcp La, ferromagnetic fcc Ni and fcc Ir.", "Our list of phases has no other structure of this formula, so none was compared."], "structure": {"cell": {"a": 6.896, "b": 7.326, "c": 12.421, "beta": 120}, "sites": [["La", "4e", 0.0798, 0.071, 0.2471], ["La", "4e", 0.2728, 0.6783, 0.0908], ["La", "4e", 0.4017, 0.1812, 0.0727], ["Ni", "4e", 0.3293, 0.1058, 0.7839], ["Ir", "2a", 0, 0, 0]], "relaxed_in": "r²SCAN", "before_relaxation": {"source": "a calculated one from the Alexandria database", "space_group": "P2_1/c", "cell": {"a": 6.855, "b": 7.403, "c": 12.337, "beta": 119.94}, "sites": [["La", "4e", 0.0849, 0.0619, 0.2507], ["La", "4e", 0.2639, 0.6765, 0.0864], ["La", "4e", 0.4047, 0.1819, 0.0733], ["Ni", "4e", 0.33, 0.1109, 0.7787], ["Ir", "2a", 0, 0, 0]]}}, "values": {"formation_energy_eV_per_atom": -0.322, "energy_above_hull_meV_per_atom": 50, "cohesive_energy_eV_per_atom": 4.77, "band_gap_eV": 0.0, "states_at_fermi_level_per_eV_per_atom": 0.91, "unenhanced_sommerfeld_coefficient_mJ_per_K2_per_mol_of_atoms": 2.14, "density_g_per_cm3": 6.99, "volume_Å3_per_atom": 30.19, "magnetic_order": "none", "formation_energy_with_spin_orbit_eV_per_atom": -0.313, "band_gap_with_spin_orbit_eV": 0.0, "states_at_fermi_level_with_spin_orbit_per_eV_per_atom": 0.92, "dimensions_of_bonding": 3, "is_polar": false, "nearest_neighbours_Å": {"La–Ir": 2.78, "La–Ni": 2.78}, "neighbours": {"La1": "2 Ni at 2.83 and 2.95 Å, 1 Ir at 2.88 Å and 11 La at 3.84 to 4.20 Å", "La2": "2 Ni at 2.86 and 3.05 Å, 1 Ir at 2.87 Å and 11 La at 3.62 to 4.20 Å", "La3": "3 Ni (1 at 2.78, 1 at 3.30 and 1 at 3.41 Å), 1 Ir at 2.78 Å and 7 La at 3.62 to 3.95 Å", "Ni": "7 La at 2.78 to 3.41 Å", "Ir": "6 La (2 at 2.78, 2 at 2.87 and 2 at 2.88 Å) [octahedron, angles 85 to 95°]"}, "lowest_mixture_of_other_formulas": [{"formula": "La7Ni3", "space_group": "P6_3mc", "share_of_atoms": 0.463, "formation_energy_eV_per_atom": -0.2, "structure_is_from": "the Materials Project"}, {"formula": "La7Ir3", "space_group": "P6_3mc", "share_of_atoms": 0.37, "formation_energy_eV_per_atom": -0.635, "structure_is_from": "the Materials Project"}, {"formula": "LaNi", "space_group": "Cmcm", "share_of_atoms": 0.167, "formation_energy_eV_per_atom": -0.264, "structure_is_from": "the Materials Project"}], "energy_above_that_mixture_meV_per_atom": 50}, "notes_on_the_results": {"notes": ["No lower state came from starting with parallel or opposed spins."]}, "run_times": {"relaxation_and_ground_state": ["The learned potential PET-OMat, first guess at the structure, which DFT may not use (18 atoms): 9 s on 4 vCPUs (Intel Xeon).", "r²SCAN single point (18 atoms, 24 k-points, spin-polarised): 2.6 min on 4 vCPUs (Intel Xeon).", "r²SCAN single point, 19 runs (18 atoms): from 9 s (60 k-points, light settings) to 79 s (60 k-points, spin-polarised, light settings) on 16 vCPUs, summing to 16 min.", "r²SCAN relaxation (18 atoms, 72 k-points, 6 steps): 46 s on 16 vCPUs (Intel Xeon).", "r²SCAN single point with band energies (18 atoms, 90 k-points, bands at 159 k-points): 74 s on 16 vCPUs (Intel Xeon).", "r²SCAN single point with density of states (18 atoms, 36 k-points, 288-point k-mesh for the density of states): 44 s on 16 vCPUs (Intel Xeon).", "r²SCAN+SOC single point with density of states (18 atoms, 36 k-points, 288-point k-mesh for the density of states): 3.3 min on 16 vCPUs (Intel Xeon).", "Together these used 6.1 vCPU-hours."]}}